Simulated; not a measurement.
{"formula": "KBaUS4", "space_group": "I4mm", "property": "orbital make-up of the electronic states", "method": {"name": "r²SCAN+rVV10, with Löwdin's projections of the states", "program": "our DFT code", "known_error": "In our tests on 61 crystals, our DFT code and VASP agreed within 0.05 eV on a centre and 1 point on a share nine times in ten, but another choice of orbitals often changes a share by 10 to 60% of itself, and typically moves a centre by 0.1 eV, or by 0.3 for an early metal's d and 0.7 for a metal's p."}, "notes": ["Our DFT code projects the states on free atoms' orbitals, made orthogonal by Löwdin's method, and our own script averages over energy, so counts and shares are approximate.", "A shell's centre is the mean energy of the middle 80% of its filled states, over all its element's atoms, and its marks are the means around their 10% and 90% points. Its count includes its share of the bonds, so a formally empty shell has one too.", "Energies are from the valence-band top, and states are counted down to −12 eV, or −17 for K 3p, Ba 5p, U 6d and S 3p. A shell may have gaps between its marks, so its centre is a mean and needn't be a level. Weight in a distant band can pull a mark far out, and the centre too.", "In reality the 5f states of U are much changed by spin–orbit coupling and by correlation, which are left out, so their figures are only a rough guide.", "The shares of the highest filled and the lowest empty state are means over any states that are degenerate with them. Those within 0.3 eV can differ, since a flatter band nearby can outweigh that state.", "The rest of the states lies in shells that aren't named, such as most elements' outer s, or in no orbital, as between the atoms. Most metals' empty p shells aren't projected on, so their neighbours' counts and shares take in part of that weight.", "The empty d shell of Ba is projected on for the shares, and not for the counts.", "The d shells of Ba and U are wide enough to take in part of the neighbours' states, so their weight in the filled states can be too high.", "These states are calculated without spin–orbit coupling, which would split Ba 5p.", "The remaining notes are on the crystal's structure and ground state.", "A partly filled 5f shell has several states in r²SCAN, and a calculation can end in one that is up to 0.1 eV per atom above the lowest, with another gap and another ranking of the magnetic orders.", "The ground state's moments on uranium are the spins alone, without the orbital moments that spin–orbit coupling brings. The real moments on uranium, and their order, may be quite different, or they may vanish.", "r²SCAN puts the filled 5f levels of uranium too high and the empty ones too low, so the real gap may be much wider than r²SCAN's.", "With spin–orbit coupling a gap in r²SCAN+rVV10 is usually too narrow, so it needn't be nearer the real one than the gap without.", "r²SCAN+rVV10 can choose the wrong magnetic order, or give one to a crystal that really has none."], "values": {"filled_shells": {"K 3p": {"electrons_per_atom": 6.0, "centre_eV": -13.21, "lower_mark_eV": -13.3, "upper_mark_eV": -13.1}, "Ba 5p": {"electrons_per_atom": 6.0, "centre_eV": -12.8, "lower_mark_eV": -13.1, "upper_mark_eV": -11.9}, "U 6d": {"electrons_per_atom": 2.8, "centre_eV": null, "lower_mark_eV": null, "upper_mark_eV": -1.9}, "U 5f": {"electrons_per_atom": 2.9, "centre_eV": -0.99, "lower_mark_eV": -2.5, "upper_mark_eV": 0.0}, "S 3p": {"electrons_per_atom": 4.7, "centre_eV": -1.94, "lower_mark_eV": -3.4, "upper_mark_eV": -0.8}}, "shares_within_0.3_eV_of_the_valence_band_top_percent": {"U 5f": 96, "S 3p": 4}, "shares_within_0.3_eV_of_the_conduction_band_bottom_percent": {"U 5f": 83, "S 3p": 8, "U 6d": 3, "Ba 5d": 2, "the rest": 4}, "shares_of_the_highest_filled_state_percent": {"U 5f": 99}, "shares_of_the_lowest_empty_state_percent": {"U 5f": 88, "S 3p": 5, "Ba 5d": 4, "the rest": 3}}, "structure": {"cell": {"a": 5.174, "c": 15.697}, "sites": [["K", "2a", 0, 0, 0], ["Ba", "2a", 0, 0, 0.2833], ["U", "2a", 0, 0, 0.6393], ["S", "2a", 0, 0, 0.479], ["S", "2a", 0, 0, 0.8029], ["S", "4b", 0, 0.5, 0.1466]], "relaxed_in": "r²SCAN+rVV10", "starting_structure": "a calculated one from the Alexandria database"}, "ground_state": {"method": "r²SCAN+rVV10", "program": "our DFT code", "energy_above_hull_meV_per_atom": 38, "magnetic_order": "antiferromagnetic"}, "notes_on_the_results": {"notes": ["Part of U 6d lies far down, among the s bands, which pull its lower mark down to −12.1 eV, and can pull its centre too, which comes out at −4.73 eV, so neither is given as a value.", "The highest energy at which K 3p holds most of the states is −13.11 eV, with no empty range between that and the next filled states. The highest energy at which Ba 5p holds most of the states is −12.71 eV, and the next band begins 0.20 eV above that."]}, "run_times": {"this_property": ["Our DFT code, r²SCAN+rVV10 single point with density of states, 2 runs (14 atoms, 4×4×4 k-mesh, 648-point k-mesh for the density of states, spin-polarised): 65 s to 2.2 min each on 16 vCPUs.", "Of these, the runs added for the analysis of the shells (methods run: r²SCAN+rVV10) used 35 vCPU-minutes.", "Of these, the runs added for the analysis of the band edges (methods run: r²SCAN+rVV10) used 17 vCPU-minutes.", "A calculation may also rest on runs that weren't added for it."]}}